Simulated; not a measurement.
{"property": "core-level binding energies and their shifts (XPS)", "surface": "amorphous HfO₂ with 6.7 OH per nm²", "species": "XeF2 (xenon difluoride), adsorbed whole. 1 of its F is bonded to 1 Hf of the surface. It accepts 1 hydrogen bond.", "structure_from": "r²SCAN+rVV10 in our DFT code relaxed it, after a search with a learned potential. It's the lowest structure found in which the adsorbate stays whole, but the search also met a lower product of a reaction. In that functional it lies at -0.74 eV from the clean slab and the free adsorbate.", "series": ["Core levels after adsorption of fluorinating gases on amorphous HfO₂ with 6.7 OH per nm², changing the gas", "Core levels after adsorption of XeF2 on hydroxylated amorphous oxides, changing the oxide", "Core levels after adsorption of XeF2 on hydroxylated HfO₂, changing its form and face"], "slab": "The slab was cut from a glass that the learned potential PET-MAD-S 1.6 quenched from the melt, and that r²SCAN+rVV10 relaxed to zero stress. Its lower part is held, and carries three split water molecules. That potential placed the water, and annealed the slab, and r²SCAN+rVV10 then chose among several forms. Here its cell has 63 O, 28 Hf, 14 H, Xe and 2 F in all, on 1.19 nm², which makes 0.84 of the added species per nm². This is one patch of 1.2 nm² of one glass, whose sites differ from each other and from other patches'.", "definition": "A binding energy is the energy that takes one electron out of that atom's core shell, with the other electrons relaxed and the nuclei held, as in the main line of an X-ray photoelectron spectrum (XPS). It counts from the clean face's vacuum level, with the substrate's own lines held where they are on the clean face, as spectra are aligned in practice. A measured spectrum counts from the sample's Fermi level, and so lies several eV lower, so it's the distances between the lines here, the substrate's included, that compare with one. A shift is this line less the other, so that a positive one is a higher binding energy. Its initial-state part is the change in the depth of the shell's Kohn–Sham level without a hole, and its final-state part is the rest, which is negative where the hole is better screened. Satellites, multiplets and vibrations are left out.", "method": "Plane-wave PAW DFT in VASP 6.6.1, in r²SCAN, HSE06 and PBEsol, all on that one structure, with a cutoff of 450 eV, real-space projectors, Gaussian smearing of 0.05 eV, the Γ point, and the Coulomb kernel cut off across the vacuum. The PAW files are O, Hf_sv_GW, H, Xe_GW and F. Each energy is the difference of two self-consistent total energies, with and without the hole (ΔSCF). The hole is spherical and has no spin, and the rest of the core is frozen. The runs have no spin. The electron leaves the slab. Our own classical correction turns the thin slab, with a hole in every cell, into a thick solid with one hole. It treats the hole as a charge in a layered dielectric (after Komsa and Pasquarello, Phys. Rev. Lett. 110, 095505, 2013), whose permittivity is the slab's own answer to a field in r²SCAN. With a hole the bands' fillings are held, with few or no empty bands, so VASP's warnings of too few bands and of their order are expected. The energy is minimised until a step gains under 3 meV, or for at most 16 steps (twice, if those still gain over 30), in PBEsol from the ground state's orbitals, and then in each other functional from the last one's. That aims at the state which grows out of the ground state, though where the hole pulls an empty level down, electrons can drift into it. Charges are Bader's, from critic2, and count the hole's own. They're only a rough guide to a shift, since a hole makes its atom's basin swell, and the border between two atoms of one element moves easily. So a species' gain of Bader electrons overstates what the hole draws from the slab, most of all where its atom is bonded to the surface. A bond here is a distance within about 0.4 Å of the sum of two covalent radii.", "scale": "The calculation gives only differences, so each functional is made to match one measured line of each element, which no shift depends on: F 1s at 694.31 eV in HF gas (as given by Beach, 1985); Xe 3d5/2 at 676.7 eV in Xe gas (as given by Schippers et al., 2014); Hf 4f7/2 at 14.2 eV from the Fermi level in hafnium (as given by the X-Ray Data Booklet), with HSE06 made to match r²SCAN on HfCl4 gas instead; O 1s at 539.9 eV in H2O gas (as given by Ozaki et al., 2016). ", "known_errors": "Our lab check was on OH, water and small molecules on oxides, half of them on TiO₂. r²SCAN missed 14 measured shifts between two lines of one element in one sample by 0.30 eV on average, or 11% of their mean size (HSE06 by 0.31 eV and PBEsol by 0.29 eV), and by 1.1 at most, and had the right sign in 14 of the 14 of 0.2 eV or more. It missed 4 distances between lines of unlike elements by 0.34 eV on average, or 0.16% (HSE06 by 0.26 eV and PBEsol by 0.53 eV), and by 0.5 at most. That met our own marks. It had no case like this one, with such a species on this sort of substrate, so these values' errors may be larger. A transition metal's own line in a compound is less sure: r²SCAN missed 6 measured shifts of Ti, Cr, Fe and Co between gases by 0.45 eV on average, or 18% (HSE06 by 0.30 eV). The scale of Hf is set in a metallic crystal, and carries over to other materials less well. On such scales r²SCAN's binding energies of gases were off from measurements by -0.1 to +0.1 eV for Sn, -1.2 to -0.3 eV for Ti, -1.1 to -0.3 eV for Cr, +0.3 to +0.4 eV for Fe and +0.2 to +0.9 eV for Co (at most 0.3%), and no other element was tested. A distance between such a line and another element's has that error too, and shifts between like compounds should be surer. On the molecules by which we chose the PAW files, r²SCAN's shifts differed on average from those of all-electron PySCF, whose whole core relaxes, by 0.03 eV for F (3%; 8 molecules; 0.01 eV in the final-state part alone), 0.04 eV for Xe (1%; 2 molecules; 0.05 eV in the final-state part alone), 0.04 eV for Hf (2%; 3 molecules; 0.25 eV in the final-state part alone) and 0.03 eV for O (2%; 8 molecules; 0.05 eV in the final-state part alone). In tests on a few insulators and semiconductors, a line moved by 0.03 eV on average and 0.16 at most with the holes twice as far apart, at the same coverage (21 holes, in PBEsol); by 0.03 eV on average and 0.10 at most with a thicker slab (9 holes, in PBEsol); by 0.01 eV on average and 0.08 at most with a finer k-mesh (15 holes, in PBEsol); by 0.03 eV on average and 0.13 at most with a cutoff of 600 eV and exact projectors (9 holes, in r²SCAN). Between our thin slabs of one compound, the distance of the substrate's own lines from each other varies by up to about 0.4 eV (0.7 in SrTiO₃). No shift of a surface species from a free molecule was checked against measurements, and such a one also has the error of the face's vacuum level. The lines are for this coverage, and include the field of the species in the other cells. In three PBEsol tests outside metals, a quarter of the coverage moved a line by 0.14 to 0.37 eV, or 14 to 27% of the species' change to the vacuum level. A line also depends on its structure: bonds 0.02 Å shorter moved one molecule's Hf 4f by 0.22 eV.", "substrate": {"about": "Its own lines are of a hole on one atom near the clean slab's middle, which is only 6 Å under its outermost atoms, moved by their initial-state shifts to the mean of that element's atoms there.", "binding_energy_eV": {"Hf 4f7/2": {"r²SCAN": 20.53, "HSE06": 20.5, "PBEsol": 20.19}, "O 1s": {"r²SCAN": 534.35, "HSE06": 534.35, "PBEsol": 534.51}}, "standard_deviation_of_those_atoms'_levels_in_r²SCAN_eV": {"Hf": 0.2, "O": 0.3}, "electronic_permittivity_in_the_slab's_middle_in_r²SCAN": 4.4, "change_of_the_vacuum_level_from_the_clean_face's_in_r²SCAN_eV": -0.19}, "lines": [{"line": "F 1s", "atom": "F1", "which_is": "F in XeF2, bonded to Xe, and to Hf of the surface", "atoms_like_it_with_itself": 1, "bond_lengths_ang": {"Xe": [2.04], "surface Hf": [2.45]}, "height_over_the_clean_face's_outermost_heavy_atom_ang": -0.9, "rerun": "So r²SCAN and HSE06 were run again from r²SCAN's own ground state, which stops sooner, with less of that transfer, and those are the values here. Where a transfer is real, the first value may be the better one. PBEsol's correction for the images takes the new dipole too. At first r²SCAN gave 689.88 eV.", "doubt": "Its energy was slow to settle, probably as electrons drifted into a level that the hole pulls down. So every functional's value may include some or all of that transfer, and a measured line may be split, or lie higher. ", "binding_energy_eV": {"r²SCAN": 690.25, "HSE06": 690.26, "PBEsol": 690.16}, "shifts": [{"from": "free XeF2's F bonded to Xe", "eV": {"r²SCAN": -1.09, "HSE06": -0.96, "PBEsol": -1.31}, "initial-state_part_in_r²SCAN_eV": 0.74, "final-state_part_in_r²SCAN_eV": -1.83}], "in_r²SCAN": {"bader_charge_without_and_with_the_hole_e": [-0.64, -0.02], "species'_gain_of_bader_electrons_with_the_hole": 0.37, "correction_for_the_hole's_images_already_included_eV": 2.62}}, {"line": "Xe 3d5/2", "atom": "Xe2", "which_is": "Xe in XeF2, bonded to 2 F", "atoms_like_it_with_itself": 1, "bond_lengths_ang": {"F": [1.99, 2.04]}, "height_over_the_clean_face's_outermost_heavy_atom_ang": -0.2, "binding_energy_eV": {"r²SCAN": null, "HSE06": null, "PBEsol": null}}, {"line": "F 1s", "atom": "F3", "which_is": "F in XeF2, bonded to Xe", "atoms_like_it_with_itself": 1, "bond_lengths_ang": {"Xe": [1.99]}, "hydrogen_bonds": ["accepted from O, 1.93 Å from the H"], "height_over_the_clean_face's_outermost_heavy_atom_ang": 0.5, "rerun": "So r²SCAN and HSE06 were run again from r²SCAN's own ground state, which stops sooner, with less of that transfer, and those are the values here. Where a transfer is real, the first value may be the better one. PBEsol's correction for the images takes the new dipole too. At first r²SCAN gave 689.57 eV.", "doubt": "Its energy was slow to settle, probably as electrons drifted into a level that the hole pulls down. So every functional's value may include some or all of that transfer, and a measured line may be split, or lie higher. ", "binding_energy_eV": {"r²SCAN": 690.03, "HSE06": 690.14, "PBEsol": 689.92}, "shifts": [{"from": "free XeF2's F bonded to Xe", "eV": {"r²SCAN": -1.31, "HSE06": -1.08, "PBEsol": -1.55}, "initial-state_part_in_r²SCAN_eV": 0.68, "final-state_part_in_r²SCAN_eV": -1.99}], "in_r²SCAN": {"bader_charge_without_and_with_the_hole_e": [-0.59, 0.01], "species'_gain_of_bader_electrons_with_the_hole": 0.48, "correction_for_the_hole's_images_already_included_eV": 2.71}}, {"line": "Hf 4f7/2", "atom": "Hf4", "which_is": "surface Hf bonded to 6 O, and to F of the species", "atoms_like_it_with_itself": 1, "bond_lengths_ang": {"O": [2.02, 2.05, 2.08, 2.11, 2.21, 2.31], "species F": [2.45]}, "height_over_the_clean_face's_outermost_heavy_atom_ang": -3.1, "binding_energy_eV": {"r²SCAN": 20.95, "HSE06": 20.95, "PBEsol": 20.58}, "shifts": [{"from": "the substrate's own line", "eV": {"r²SCAN": 0.42, "HSE06": 0.45, "PBEsol": 0.4}, "initial-state_part_in_r²SCAN_eV": 0.27, "final-state_part_in_r²SCAN_eV": 0.15}], "in_r²SCAN": {"bader_charge_without_and_with_the_hole_e": [2.66, 2.81], "correction_for_the_hole's_images_already_included_eV": 2.42}}], "agreement_of_the_functionals": {"shifts_whose_sign_they_agree_on": 3, "shifts_whose_sign_they_disagree_on": 0, "their_mean_span": "0.29 eV, or 31% of the shifts' mean size"}, "clean_face's_top_atoms'_binding_energies_in_r²SCAN_eV": ["Hf bonded to 6 O, 3.3 Å deep: 20.79", "Hf bonded to 7 O, 3.3 Å deep: 20.74"], "structure": {"about": "In Å, with z along the outward normal. The atoms with lines are numbered, and the rest of the species and the slab's nearest atoms follow.", "cell_ang": [[11.045, 0.0, 0.0], [-0.301, 10.819, 0.0], [0.0, 0.0, 24.0]], "atoms": ["F1 0.00 0.00 0.00", "Xe2 1.87 -0.48 0.68", "F3 3.65 -0.99 1.40", "Hf4 -0.48 0.99 -2.20", "H 4.90 -1.70 0.11", "O -1.48 2.13 -0.86", "O -1.10 1.14 -4.14", "O 1.59 1.12 -2.00", "O -2.03 -0.39 -1.82", "O 0.09 3.04 -2.79", "O 0.42 -1.05 -2.80", "H -2.04 -0.36 1.10", "H -2.10 -0.83 -2.74", "H -2.04 1.63 -0.24", "O 5.56 -2.19 -0.40", "O -2.94 -0.16 0.83", "O 3.89 -0.69 -1.80", "Hf -0.48 2.95 -4.88", "Hf 2.34 -0.58 -3.07", "Hf 2.28 2.87 -2.88", "O -2.09 -1.47 -4.03", "O -4.97 0.71 -0.43", "H -4.76 1.18 0.37"]}, "run_times": ["the ground state of a slab in VASP, in PBEsol and then r²SCAN and then HSE06, with its answer to a field (108 atoms): 1,526 s on 16 vCPUs (AMD EPYC).", "a core hole of a slab in VASP, in PBEsol and then r²SCAN and then HSE06, 4 runs (108 atoms): 1,515 to 2,091 s each on 16 vCPUs (AMD EPYC).", "a core hole of a slab in VASP, in r²SCAN and then HSE06, 3 runs (108 atoms): 1,699 to 1,763 s each on 16 vCPUs (AMD EPYC, Intel Xeon)."]}